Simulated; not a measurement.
{"formula": "La3SnS6", "space_group": "Cmc2_1", "property": "electric field gradients and quadrupole couplings", "method": {"name": "r²SCAN+rVV10", "program": "dft", "known_error": "In our tests on 74 crystals, 83 quadrupole couplings of various elements lay typically 10% from the measured ones, and within 25% four times in five, though small ones can be far off."}, "notes": ["The gradients are for atoms at rest. Vzz is the tensor's principal value of largest size. A coupling is the size of eQVzz/h, for the isotope's tabulated quadrupole moment Q (Stone, IAEA, INDC(NDS)-0833, 2021). A site's number counts its element's sites in the structure's order.", "Spin–orbit coupling is left out, which can move the gradients at and beside Sn. In our tests it moved some heavy elements' by next to nothing, and Bi's in Bi₂Se₃ by over half."], "caution": "Some of these results are doubtful; see the notes after them.", "values": {"sites": {"La1": {"Vzz_1e21_V_per_m2": -3.21, "asymmetry": 0.31, "Vzz_axis": "towards a neighbouring S", "isotope": "139La", "quadrupole_coupling_size_MHz": 16.0, "highest_NQR_line_MHz": 3.4}, "La2": {"Vzz_1e21_V_per_m2": -8.3, "asymmetry": 0.54, "Vzz_axis": "at 28° to its shortest bond (to S)", "isotope": "139La", "quadrupole_coupling_size_MHz": 41.3, "highest_NQR_line_MHz": 8.59}, "Sn": {"Vzz_1e21_V_per_m2": 4.09, "asymmetry": 0.94}, "S1": {"Vzz_1e21_V_per_m2": 9.93, "asymmetry": 0.12, "isotope": "33S", "quadrupole_coupling_size_MHz": 16.7, "highest_NQR_line_MHz": 8.35}, "S2": {"Vzz_1e21_V_per_m2": 9.22, "asymmetry": 0.25, "isotope": "33S", "quadrupole_coupling_size_MHz": 15.5, "highest_NQR_line_MHz": 7.81}, "S3": {"Vzz_1e21_V_per_m2": 10.5, "asymmetry": 0.19, "isotope": "33S", "quadrupole_coupling_size_MHz": 17.7, "highest_NQR_line_MHz": 8.89}, "S4": {"Vzz_1e21_V_per_m2": -1.01, "asymmetry": 0.38, "isotope": "33S", "quadrupole_coupling_size_MHz": 1.7, "highest_NQR_line_MHz": 0.868}}}, "structure": {"cell": {"a": 11.147, "b": 13.753, "c": 6.921}, "sites": [["La", "4a", 0, 0.1007, 0], ["La", "8b", 0.1879, 0.3964, 0.0921], ["Sn", "4a", 0, 0.3336, 0.6041], ["S", "4a", 0, 0.2689, 0.2576], ["S", "4a", 0, 0.4905, 0.8484], ["S", "8b", 0.1602, 0.2438, 0.7861], ["S", "8b", 0.1627, 0.0256, 0.295]], "relaxed_in": "r²SCAN+rVV10", "starting_structure": "a calculated one from the Alexandria database"}, "ground_state": {"method": "r²SCAN+rVV10", "program": "dft", "energy_above_hull_meV_per_atom": 76, "magnetic_order": "none"}, "notes_on_the_results": {"notes": ["At Sn, S1, S2, S3 and S4, a coarser mesh of k-points may change the gradient by up to a quarter, or by 0.04 × 10²¹ V/m² where it is small.", "Where the asymmetry is near 1, Vzz's sign and axis say little.", "The remaining notes are on the crystal's structure and ground state.", "The ground state's bands, in r²SCAN+rVV10, touch or overlap only slightly, and that functional can close a real gap."]}, "run_times": {"this_property": ["r²SCAN+rVV10 single point with electric field gradients, 2 runs (20 atoms): 26 s (180 k-points) and 48 s (360 k-points) on 16 vCPUs (AMD EPYC)."]}}